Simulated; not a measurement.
{"formula": "Cr3B7O13I", "space_group": "F-43c", "property": "band gap and magnetic moments under pressure", "method": {"name": "r²SCAN+U (U = 1 eV on Cr), from cells of slightly less and more volume with the shape and atoms relaxed, at 0 K", "program": "dft", "known_error": "In our tests of r²SCAN on nine mostly stiff crystals without moments, the gap's dE/d ln V was on average 1.0 eV from the measured one and its dE/dP 7 meV per GPa, though a soft crystal's error per GPa can be many times that, and those tests say nothing of a magnet's slopes."}, "notes": ["The slopes leave out spin–orbit coupling, which can change them.", "The remaining notes are on the crystal's structure and ground state.", "In our tests on oxides, the gap in r²SCAN with a U missed measured ones by 0.5 eV on average, and was about as often too wide as too narrow.", "r²SCAN+U can choose the wrong magnetic order, or give one to a crystal that really has none."], "caution": "The crystal's structure or ground state is in some doubt; see the notes after the results.", "values": {"gap_slope_with_pressure_meV_per_GPa": 11.5, "gap_slope_with_log_volume_eV": -1.91, "least_direct_gap_slope_with_log_volume_eV": -2.07, "log_moment_slope_with_log_volume": 0.13, "hydrostatic_bulk_modulus_GPa": 167}, "structure": {"cell": {"a": 12.191}, "sites": [["Cr", "24c", 0, 0.25, 0.25], ["B", "24d", 0.25, 0, 0], ["B", "32e", 0.0798, 0.0798, 0.0798], ["O", "8a", 0, 0, 0], ["O", "96h", 0.0193, 0.0958, 0.6795], ["I", "8b", 0.25, 0.25, 0.25]], "relaxed_in": "r²SCAN+U (U = 1 eV on Cr)", "starting_structure": "a measured one from the Crystallography Open Database"}, "ground_state": {"method": "r²SCAN+U", "program": "dft", "energy_above_hull_meV_per_atom": 0, "band_gap_eV": 2.08, "band_gap_with_spin_orbit_eV": 2.05, "magnetic_order": "antiferromagnetic"}, "notes_on_the_results": {"notes": ["With 2% less and more volume (steps of 0.02 in ln V), and the shape and atoms relaxed, in the same magnetic order, the pressure changes by +3.47 and −3.19 GPa, which is a bulk modulus of 167 GPa.", "The r²SCAN+U gap changes by +38 meV when squeezed and by −38 meV when stretched, so dE/d ln V is −1.91 eV and dE/dP is 11.5 meV per GPa.", "The least direct gap changes by +41 meV when squeezed and by −41 meV when stretched, so its dE/d ln V is −2.07 eV and its dE/dP is 12.4 meV per GPa.", "The integral of the spin density's size, which is 0.50 μB per atom, changes by −0.26% when squeezed and by +0.26% when stretched, so d ln m/d ln V is 0.13.", "The remaining notes are on the crystal's structure and ground state.", "The lowest calculated mixture of competing phases rests on the fitted energy of Cr, with which that metal's compounds are usually off by 0.1 eV for each of its atoms, and seldom by over 0.3. Alloys and other metal-rich compounds of Cr are left out in r²SCAN+U, and one of them might lower the mixture."]}, "run_times": {"this_property": ["r²SCAN+U relaxation in a fixed cell, 5 runs (48 atoms, 5×5×5 k-mesh, spin-polarised): from 1.7 min (3 steps) to 3.5 min (5 steps) on 16 vCPUs (AMD EPYC), summing to 12 min.", "r²SCAN+U single point with band energies, 3 runs (48 atoms, 5×5×5 k-mesh, bands at 32 k-points, spin-polarised): 74 to 94 s each on 16 vCPUs (AMD EPYC), summing to 4.1 min.", "Together these used 4.4 vCPU-hours."]}}